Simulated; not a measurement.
{"formula": "ZrNi2Si2", "space_group": "I4/mmm", "property": "surface energy and work function", "of": {"face": "(1 0 3)", "termination": "Ni, with Si at 0.28 Å beneath it as cut"}, "method": {"name": "r²SCAN on a slab", "program": "dft", "known_error": "In our r²SCAN tests, work functions were 0.2 eV too low on average and up to 0.7 (37 faces of 16 crystals), and five elements' mean surface energies within 21% of measurement; compounds' are untested."}, "notes": ["The slab has no spin, so any moment that Ni would take up at the face is left out.", "The surface stress is rough: in our test on one face of a metal, it went from 0.8 to 1.9 N/m with the mesh and the thickness.", "The cut breaks 21.6 Zr–Ni (3.05 Å), 14.4 Zr–Si (2.90 Å), 7.2 Ni–Ni (2.65 Å), 7.2 Ni–Si (2.25 Å), 3.6 Si–Si (2.33 Å) and 3.6 Zr–Zr (3.75 Å) bonds per nm², for the two new faces together.", "The slab is bare and stoichiometric. A learned potential (PET-OMat) chose its cut and starting positions, from which r²SCAN relaxed it. A reconstruction may have been missed, and no other thickness was tried."], "values": {"surface_energy_J_per_m2": 1.81, "work_function_eV": 4.44, "tensile_surface_stress_averaged_over_directions_N_per_m": 1.5, "outer_atoms_move_out_from_slab_middle_A": {"Ni": -0.28}}, "structure": {"cell": {"a": 3.752, "c": 9.636}, "sites": [["Zr", "2a", 0, 0, 0], ["Ni", "4d", 0, 0.5, 0.25], ["Si", "4e", 0, 0, 0.3792]], "relaxed_in": "r²SCAN", "starting_structure": "a measured one from the Crystallography Open Database", "slab": {"atoms": 30, "thickness_A": 14.6, "surface_cell": {"a": 3.75, "b": 7.64, "gamma": 104.2}}}, "ground_state": {"method": "r²SCAN", "program": "dft", "energy_above_hull_meV_per_atom": 0, "magnetic_order": "none"}, "run_times": {"this_property": ["The learned potential PET-OMat, first guess at the structure, which DFT may not use (5 atoms): 8 s on 4 vCPUs (AMD EPYC).", "The learned potential PET-OMat, screening and relaxations of candidate slabs, 3 runs (at most 112 atoms): from 23 s (1 face) to 2.1 min (13 faces) on 16 vCPUs (Intel Xeon), summing to 2.9 min.", "r²SCAN relaxation in a fixed cell (30 atoms, 50 k-points, cell with vacuum, 5 steps): 4 s on one H100 GPU.", "r²SCAN relaxation in a fixed cell, 4 runs (cell with vacuum, 5 steps): from 16 s (15 atoms, 100 k-points) to 58 s (40 atoms, 40 k-points) on 16 vCPUs (AMD EPYC), summing to 2.4 min.", "r²SCAN single point (30 atoms, 120 k-points, cell with vacuum): 4 s on one H100 GPU.", "r²SCAN single point, 4 runs: from 29 s (15 atoms, 225 k-points, cell with vacuum) to 47 s (5 atoms, 4,275 k-points) on 4 vCPUs (AMD EPYC), summing to 2.7 min.", "r²SCAN single point, 5 runs: from 26 s (10 atoms, 1,710 k-points) to 59 s (30 atoms, 120 k-points, cell with vacuum) on 16 vCPUs (AMD EPYC), summing to 3.5 min.", "Together these used 2.5 vCPU-hours and 9 s of an H100.", "These runs were for 5 cuts of its faces together."]}}